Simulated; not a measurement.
{"formula": "LaNb3O9", "space_group": "P2_1/m", "property": "large polarons", "method": {"name": "r²SCAN, by Fröhlich's model and Feynman's solution of it, from the band masses, the Born charges and the vibrations at Γ", "program": "dft", "known_error": "In our tests on six simple semiconductors and halides, the electrons' coupling lay within 20% of the value that follows from measurements in five (listed by Devreese, arXiv:cond-mat/0004497) and was half of it in CuCl (whose measured phonon we took from memory), and holes, edges of d or f bands and compounds of Pb, Bi or Po weren't tested."}, "notes": ["Masses are in electron masses, at the polar phonons' energy from each band edge, and α is the Fröhlich coupling. The model leaves out short-range forces, which can trap a carrier whatever its α.", "Here k is in the reciprocal vectors of the cell that is given.", "The remaining notes are on the crystal's structure and ground state.", "In a wide-gap oxide of Ti, V, Nb, Ta, Mo or W, the gap in r²SCAN is typically 0 to 15% below the measured edge of absorption, by our tests."], "caution": "Some of these results are doubtful; see the notes after them.", "structure": {"cell": {"a": 5.479, "b": 7.592, "c": 8.216, "beta": 91.99}, "sites": [["La", "2e", 0.033, 0.25, 0.4358], ["Nb", "2a", 0, 0, 0], ["Nb", "4f", 0.4774, 0.0079, 0.7014], ["O", "2e", 0.08, 0.25, 0.9868], ["O", "2e", 0.3599, 0.25, 0.6636], ["O", "2e", 0.4487, 0.25, 0.3105], ["O", "4f", 0.157, 0.5511, 0.7879], ["O", "4f", 0.2692, 0.5357, 0.4658], ["O", "4f", 0.3156, 0.5468, 0.1219]], "relaxed_in": "r²SCAN", "starting_structure": "a calculated one from the Alexandria database"}, "values": {"electron_frohlich_coupling": null, "electron_polaron_binding_meV": null, "electron_polaron_mass_m_e": null, "hole_frohlich_coupling": null, "hole_polaron_binding_meV": null, "hole_polaron_mass_m_e": null, "mean_longitudinal_polar_phonon_meV": null}, "ground_state": {"method": "r²SCAN", "program": "dft", "energy_above_hull_meV_per_atom": 0, "magnetic_order": "none"}, "notes_on_the_results": {"notes": ["A vibration at Γ is imaginary, at 222i cm⁻¹, so the crystal would distort. That vibration's kinetic energy is 59% Nb and 40% O.", "ε∞ is 5.53. What follows is for the undistorted crystal, and leaves out any vibration that stays imaginary with the long wave's own field. By the others, 1/ε∞ − 1/ε₀, as a mean over directions, is 0.179. The longitudinal polar modes that screen most lie between 38 and 111 meV. Of all this, only ε∞ counts as a value.", "Electrons, at the zone-boundary point k = (0, 0, 0.5): the conductivity mass is 1.0, and α uses ⟨√m⟩² = 1.1. Summed over the polar modes, α is 2.60, and with a mean phonon of 77 meV the length √(ħ/2mω) is 6.6 Å. The polaron is bound by 208 meV, and its mass is 1.9. With the band's anisotropy, the coupling is taken to add to the polaron's mass as α = 2.96 would in a round band. By direction and band, the masses run from about 0.59 to 2.5 or more, so one mass stands for them only roughly. None of these numbers for the electrons counts as a value, since the crystal would distort, and since in r²SCAN another valley at the zone-boundary point k = (0.5, 0, 0), or a flat stretch of the band, lies within 0.05 eV of their edge, and the model leaves that out.", "Holes, at a point near k = (0.13, 0.17, −0.17): the conductivity mass is 4.9, and α uses ⟨√m⟩² = 8.7. Summed over the polar modes, α is 7.27, and with a mean phonon of 77 meV the length √(ħ/2mω) is 2.4 Å. The polaron is bound by 657 meV, and its mass is 100. By direction and band, the masses run from about 4.3 to 17 or more, so one mass stands for them only roughly. The polaron's binding and mass are unsure, since so strongly coupled a carrier may well trap itself and hop, which a large polaron's model doesn't describe. None of these numbers for the holes counts as a value, since the crystal would distort, and since their band is so far from a parabola that the fitted conductivity mass may be far too light, and since in r²SCAN another valley at a point near k = (0, 0.26, 0.5), or a flat stretch of the band, lies within 0.05 eV of their edge, and the model leaves that out."]}, "run_times": {"this_property": ["r²SCAN DFPT Γ-point phonons, permittivity and Born charges with their ground state (26 atoms, 24 k-points, further k-points of its own for the field's response): 93 s on 16 vCPUs (AMD EPYC).", "r²SCAN single point with band energies, 3 runs (26 atoms, 24 k-points): from 7 s (bands at 24 k-points) to 37 s (bands at 393 k-points) on 16 vCPUs (Intel Xeon), summing to 59 s.", "r²SCAN single point with band energies, 5 runs (26 atoms, 24 k-points): from 14 s to 25 s (both of those: bands at 15 k-points) on 4 vCPUs (Intel Xeon), summing to 95 s.", "Together these used 47 vCPU-minutes."]}}